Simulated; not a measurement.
{"step": "Al(CH3CH(CH2)CH3)2(Cp)* → Al(CH3CH(CH2)CH3)2* + (Cp)*", "abbreviations": {"CH3CH(CH2)CH3": "isobutyl, C4H9", "Cp": "cyclopentadienyl, C5H5"}, "face": "θ-CuAl₂(101)", "about": "Part of a network of reactions for the thermal atomic layer deposition of CuAl2 on itself. The slab was cut from the crystal at rev-vdW-DF2's lattice (a = 6.044, c = 4.870 Å), and is 6.3 Å thick, with its lowest 42% of atoms held and Al and Cu outermost. In rev-vdW-DF2 its surface energy is 20% above that of the lowest face that was tried, (001), at chemical potentials midway between those of the film's equilibria with its two neighbouring solids. In rev-vdW-DF2's tests of this slab with Cl, CO and an adatom, a finer k-mesh than the energies' moved an energy of adsorption by up to 0.03 eV (2.5%), a wider cell (where the site was the same) by 0.01 eV (1.1%), and more held layers by 0.11 eV (10.4%), where the percentages are of those energies' mean size. By rev-vdW-DF2's static energies this ending would take up more Al even at the film's Al-poor limit, so a lone fragment here binds to a face that would probably be partly covered. The film is taken to be this form of the crystal, though it may grow in another, or be amorphous.", "method": "Plane-wave PAW DFT in our DFT code. rev-vdW-DF2 made the structures and vibrations, from starts that learned potentials proposed, and r²SCAN+rVV10, optB88-vdW and RPBE are single points on those structures. optB88-vdW is close kin to rev-vdW-DF2, so their agreement shows little, and RPBE has no dispersion, so it binds large fragments too weakly. A star marks what is adsorbed. Each fragment is alone in its cell on a clean face, where a film that grows is crowded and rough. Energies are electronic, with no zero-point energy unless they say so. The slab is Al64Cu32, with its lowest 40 atoms held, in a cell of 1.88 nm² by 25 Å, with a dipole correction. Its k-mesh is 2×2 shifted for structures and 2×2 shifted for energies, which are extrapolated from a Gaussian smearing of 0.2 eV. Each energy had a search for lower electronic states. rev-vdW-DF2's also tested for a magnet, and the other methods have spin only where it found one. Wavenumbers are with the slab held still, so by the reduced mass the stretch of a bond to one of its atoms is too low, by up to about half where that atom is much the lighter. Reactants and products are each at their lowest found, and apart, from runs that aren't among those timed here. Free molecules and solids were relaxed in rev-vdW-DF2 too, in cells and meshes of their own, and each method has one cutoff for them and the slab. Atoms count as bonded within 1.22 times the sum of their covalent radii plus 0.1 Å, and hollows of different stacking aren't told apart.", "search": "The learned potential PET-MAD began 32 scans, and refined the lowest, which it also tried at 24 other places. Another learned potential climbed from 32 copies of the lowest tops. DFT tried 3 of the lowest paths, and a lower one may exist. Moves between sites and conformers are taken to be faster than the step. One calculator jumped between all these structures, which is the likely cause of any warning on its trajectory's energy.", "known_errors": ["Against 15 barriers of small molecules on Ru, Rh, Ir and NiAl, derived from measurements (three are those of functionals that match molecular beams, one of them RPBE), the mean absolute error was 0.41 eV (46% of the mean size) in rev-vdW-DF2, 0.50 (55%) in r²SCAN+rVV10, 0.35 (39%) in optB88-vdW and 0.16 (18%) in RPBE. On average rev-vdW-DF2 put the 7 from the gas 0.56 eV (77%) too low, the 5 splittings on the surface 0.29 eV (31%) too low and the 3 recombinations 0.28 eV (22%) too high. In rev-vdW-DF2, 29 differences between them of over 0.2 eV (0.87 on average) were 58% off, and 86% had the right sign. So rev-vdW-DF2 missed our pass mark (0.2 eV and 25%, with differences under 50% off and 85% right in sign). RPBE met it. Trends between faces are barely tested. No measured case had a halogen, a precursor or a large ligand, or was on Mo or a silicide.", "In all 26 whole reactions that were checked against tabulated enthalpies (of metal halides, carbonyls and RuO₄), all four methods put the way from the gaseous precursor to the film too far uphill, by a mean 1.6 to 1.9 eV a molecule (47% to 57% of the mean size). Their spread doesn't show this error, and how it's shared among the steps is unknown.", "A random 162 steps were searched again on PET-MAD alone, about three times as hard and from another seed. In rev-vdW-DF2 its top was over 0.1 eV lower (about 14% of a typical barrier) in 24, and that much higher in 11. Only 10 of the lower ones were converged saddles that lead to the products, and those were at most 0.5 eV lower.", "As a test of the program alone, VASP made r²SCAN+rVV10 single points on the same structures for 1099 steps of smaller fragments without spin. Its barriers differed from our DFT code's by a mean 0.004 eV (0.6% of their mean size), and by at most 0.03."], "outcome": "On the lowest proposed path DFT couldn't converge this step's saddle, so the barrier is only an estimate, which may be too high or too low. The top is no stationary point: DFT relaxed it with its reacting coordinates held where PET-MAD's path was highest, and with springs on any other bond within the adsorbate that was about to part. Its distances from the slab were held too, as a first relaxation slid away from that point or was otherwise unsound. ", "reaction_energy_eV": {"rev-vdW-DF2": -0.22, "r²SCAN+rVV10": -0.3, "optB88-vdW": -0.18, "RPBE": -0.25, "range": "0.12 eV, 51% of their mean size (0.12 eV without RPBE)", "signs": "agree"}, "in_rev-vdW-DF2": {"apart": {"Al(CH3CH(CH2)CH3)2(Cp)*": "Al to 1 Al and 1 Cu; C to 1 Al (×2)", "Al(CH3CH(CH2)CH3)2*": "Al to 1 Al and 1 Cu", "(Cp)*": "C to 1 Al; C to 1 Cu"}, "at_the_top": {"bonds_to_the_slab_Å": {"Al1–Cu(s)": [2.47], "Al1–Al(s)": [2.77], "C36–Al(s)": [2.06]}, "own_bonds_Å": {"Al1–C2": 1.99, "C2–C5": 1.54, "C5–C7": 1.53, "C5–C11": 1.53, "Al1–C15": 2.0, "C15–C18": 1.54, "C18–C20": 1.53, "C18–C24": 1.53, "C28–C30": 1.37, "C30–C32": 1.45, "C32–C34": 1.37, "C28–C36": 1.48, "C34–C36": 1.48}, "bader_charge_e": -0.34, "bader_charges_e": {"Al1": 1.91, "C2": -0.68, "C5": 0.08, "C7": 0.01, "C11": 0.01, "C15": -0.69, "C18": 0.09, "C20": 0.02, "C24": 0.02, "C28": -0.09, "C30": -0.05, "C32": -0.04, "C34": -0.07, "C36": -0.6}, "work_function_eV": {"clean": 4.58, "with_it": 4.43}, "d_band_centre_of_the_bonded_atoms_when_clean_eV": -3.3, "largest_move_of_a_slab_atom_Å": 0.13, "wavenumbers_cm-1": "19 31 34 40 50 52 60 78 86 92 95 99 111 114 147 156 186 230 245 249 262 270 286 313 343 364 376 411 419 555 563 594 601 635 664 688 725 799 803 807 809 878 889 896 906 908 931 932 934 934 937 992 1002 1006 1036 1040 1050 1064 1103 1135 1140 1148 1150 1155 1179 1182 1271 1285 1293 1297 1302 1342 1343 1360 1361 1372 1375 1386 1422 1422 1429 1433 1434 1442 1444 1448 1453 1524 2638 2753 2849 2872 2888 2894 2906 2910 2911 2929 2964 2967 2970 2975 2978 2980 2989 2990 3002 3098 3103 3117 3133", "structure_Å": "Al1 0.00 0.00 2.06; C2 -1.58 -0.34 3.22; H3 -1.34 -0.04 4.26; H4 -1.70 -1.44 3.24; C5 -2.90 0.31 2.78; H6 -2.99 0.17 1.68; C7 -2.91 1.81 3.05; H8 -2.85 2.01 4.13; H9 -3.82 2.29 2.66; H10 -2.04 2.32 2.58; C11 -4.11 -0.37 3.42; H12 -4.15 -1.44 3.16; H13 -5.06 0.09 3.10; H14 -4.06 -0.29 4.52; C15 1.71 0.80 2.71; H16 2.24 1.18 1.81; H17 1.41 1.71 3.26; C18 2.69 -0.01 3.57; H19 2.83 -1.01 3.12; C20 2.15 -0.19 4.99; H21 2.08 0.78 5.50; H22 1.14 -0.63 4.99; H23 2.81 -0.84 5.59; C24 4.07 0.67 3.60; H25 4.78 0.10 4.22; H26 3.98 1.69 4.02; H27 4.49 0.76 2.59; C28 1.22 -3.73 2.57; H29 2.27 -3.67 2.29; C30 0.66 -3.34 3.76; H31 1.18 -2.87 4.59; C32 -0.75 -3.68 3.75; H33 -1.44 -3.48 4.57; C34 -1.06 -4.27 2.56; H35 -2.03 -4.68 2.26; C36 0.16 -4.33 1.73; H37 0.44 -5.40 1.48; Cu(s) -0.35 -0.80 -0.25; Al(s) -0.48 1.68 -0.09; Al(s) -0.03 -3.19 0.03"}}, "notes": ["Whatever has over nine atoms other than H is in a wider cell than the rest. Each energy is taken against its own cell's clean slab.", "In RPBE the reactant lies above the free molecule at this structure, so that method's rates here mean little.", "No barrier was sought between the gas and its adsorbed state."], "run_times": ["a search for a fragment's poses with the learned potential PET-MAD (133 atoms): 1,150 s on 16 vCPUs (AMD EPYC).", "a search for a step's saddles with the learned potential PET-MAD (133 atoms): 2,436 s on 16 vCPUs (AMD EPYC).", "rev-vdW-DF2 search for a saddle and its ends in our DFT code, with the learned potential PET-MAD choosing the steps, 3 runs (133 atoms): 192 to 2,413 s each on 16 vCPUs (AMD EPYC).", "rev-vdW-DF2 relaxation of a slab in our DFT code (96 atoms): 142 s on 16 vCPUs (Intel Xeon).", "rev-vdW-DF2 single point on a slab in our DFT code, with a search for lower electronic states, 3 runs (96 to 133 atoms): 40 to 200 s each on 16 vCPUs (Intel Xeon).", "r²SCAN+rVV10 single point on a slab in our DFT code, with a search for lower electronic states, 2 runs (96 to 133 atoms): 132 to 136 s each on 16 vCPUs (AMD EPYC, Intel Xeon).", "optB88-vdW single point on a slab in our DFT code, with a search for lower electronic states, 2 runs (96 to 133 atoms): 31 to 67 s each on 16 vCPUs (AMD EPYC).", "RPBE single point on a slab in our DFT code, with a search for lower electronic states, 2 runs (96 to 133 atoms): 27 to 117 s each on 16 vCPUs (AMD EPYC, Intel Xeon).", "searches for saddles and their ends with a learned potential, and not DFT (133 atoms): 31 s on one shared H100.", "rev-vdW-DF2 relaxation of a held top in our DFT code, with the learned potential PET-MAD choosing the steps (133 atoms): 123 s on 16 vCPUs (AMD EPYC).", "rev-vdW-DF2 force constants of an adsorbate by finite differences in our DFT code, 7 runs (133 atoms): 1,159 to 2,212 s each on 16 vCPUs (AMD EPYC, Intel Xeon)."]}